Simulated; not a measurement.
{"step": "Hf(NH3)CpCl3* → Hf(NH3)CpCl2* + Cl*", "abbreviations": {"Cp": "cyclopentadienyl, C5H5"}, "face": "HfN(100)", "about": "Part of a network of reactions for the thermal atomic layer deposition of HfN on itself. The slab was cut from the crystal at rev-vdW-DF2's lattice (a = 4.529 Å), and is 6.9 Å thick, with its lowest 50% of atoms held and Hf and N outermost. In rev-vdW-DF2 it had the lowest surface energy of 6 endings with the film's own formula, of 6 low-index faces that aren't polar, each in its smallest cell. In rev-vdW-DF2's tests of this slab with Cl, CO and an adatom, a finer k-mesh than the energies' moved an energy of adsorption by up to 0.02 eV (1.1%), a wider cell (where the site was the same) by 0.01 eV (0.6%), and more held layers by 0.07 eV (3.0%), where the percentages are of those energies' mean size. Its low work function can bring the program's warning of density in the vacuum, but 7.5 Å more vacuum moved the energies of NH₃, NH₂ and Br by at most 0.001 eV (0.1% of their binding). Vibrations are taken on a rigid slab, so by the reduced mass the stretch of a bond to one of its N, other than H's, can be a quarter or more too low.", "method": "Plane-wave PAW DFT in our DFT code. rev-vdW-DF2 made the structures and vibrations, from starts that learned potentials proposed, and r²SCAN+rVV10, optB88-vdW and RPBE are single points on those structures. optB88-vdW is close kin to rev-vdW-DF2, so their agreement shows little, and RPBE has no dispersion, so it binds large fragments too weakly. A star marks what is adsorbed. Each fragment is alone in its cell on a clean face, where a film that grows is crowded and rough. Energies are electronic, with no zero-point energy unless they say so. The slab is Hf60N60, with its lowest 60 atoms held, in a cell of 1.54 nm² by 25 Å, with a dipole correction. Its k-mesh is 2×2 shifted for structures and 3×3 shifted for energies, which are extrapolated from a Gaussian smearing of 0.2 eV. Each energy had a search for lower electronic states. rev-vdW-DF2's also tested for a magnet, and the other methods have spin only where it found one. Wavenumbers are with the slab held still, so by the reduced mass the stretch of a bond to one of its atoms is too low, by up to about half where that atom is much the lighter. Reactants and products are each at their lowest found, and apart, from runs that aren't among those timed here. Atoms count as bonded within 1.22 times the sum of their covalent radii plus 0.1 Å, and hollows of different stacking aren't told apart.", "search": "The learned potential PET-MAD began 18 scans and 40 guesses with the bonds half made, and refined the lowest, which it also tried at 24 other places. Another learned potential climbed from 32 copies of the lowest tops. A second search began from a low pose of Hf(NH3)CpCl3* that DFT had relaxed, and DFT also tried pulling that apart. DFT tried 3 of the lowest paths, and a lower one may exist. Moves between sites and conformers are taken to be faster than the step. One calculator jumped between all these structures, which is the likely cause of any warning on its trajectory's energy.", "known_errors": ["Against 15 barriers of small molecules on Ru, Rh, Ir and NiAl, derived from measurements (three are those of functionals that match molecular beams, one of them RPBE), the mean absolute error was 0.41 eV (46% of the mean size) in rev-vdW-DF2, 0.50 (55%) in r²SCAN+rVV10, 0.35 (39%) in optB88-vdW and 0.16 (18%) in RPBE. On average rev-vdW-DF2 put the 7 from the gas 0.56 eV (77%) too low, the 5 splittings on the surface 0.29 eV (31%) too low and the 3 recombinations 0.28 eV (22%) too high. In rev-vdW-DF2, 29 differences between them of over 0.2 eV (0.87 on average) were 58% off, and 86% had the right sign. So rev-vdW-DF2 missed our pass mark (0.2 eV and 25%, with differences under 50% off and 85% right in sign). RPBE met it. Trends between faces are barely tested. No measured case had a halogen, a precursor or a large ligand, or was on Mo or a silicide.", "In all 26 whole reactions that were checked against tabulated enthalpies (of metal halides, carbonyls and RuO₄), all four methods put the way from the gaseous precursor to the film too far uphill, by a mean 1.6 to 1.9 eV a molecule (47% to 57% of the mean size). Their spread doesn't show this error, and how it's shared among the steps is unknown.", "A random 162 steps were searched again on PET-MAD alone, about three times as hard and from another seed. In rev-vdW-DF2 its top was over 0.1 eV lower (about 14% of a typical barrier) in 24, and that much higher in 11. Only 10 of the lower ones were converged saddles that lead to the products, and those were at most 0.5 eV lower.", "As a test of the program alone, VASP made r²SCAN+rVV10 single points on the same structures for 1099 steps of smaller fragments without spin. Its barriers differed from our DFT code's by a mean 0.004 eV (0.6% of their mean size), and by at most 0.03."], "outcome": "The top is a saddle that was converged on DFT's forces, with a negative curvature along its mode. DFT relaxations from its two sides gave the structures before and after it. Those could stop at 0.05 eV/Å, so either may be a shelf and no true minimum.", "top_above_the_reactants_eV": {"rev-vdW-DF2": 0.63, "r²SCAN+rVV10": 0.62, "optB88-vdW": 0.61, "RPBE": 0.65, "range": "0.04 eV, 6% of their mean size (0.02 eV without RPBE)"}, "reaction_energy_eV": {"r²SCAN+rVV10": 0.63, "optB88-vdW": 0.59, "RPBE": 0.28, "signs": "agree"}, "rates": {"about": "By transition-state theory, at kT/h over the highest in free energy of the top and the two sides, with no tunnelling, diffusion or count of equivalent paths. Where two fragments meet, a constant is per site, and is to be multiplied by both coverages. The adsorbate's atoms vibrate harmonically on a rigid slab, with imaginary modes and those under 50 cm⁻¹ raised to that, which understates the entropy of what is loosely bound.", "°C": [200, 300, 400], "forward": {"rev-vdW-DF2_zero_point_change_to_the_top_eV": -0.04, "rev-vdW-DF2_prefactor_over_the_top_at_300_°C_per_s": "1.3e+12", "log10_rate_constant_per_s": {"rev-vdW-DF2": [5.8, 6.9, 7.7], "r²SCAN+rVV10": [5.6, 7.0, 7.8], "optB88-vdW": [6.0, 7.1, 7.8], "RPBE": [5.7, 6.8, 7.6], "range": [0.4, 0.3, 0.2], "range_without_RPBE": [0.4, 0.2, 0.1]}}, "backward": {"rev-vdW-DF2_zero_point_change_to_the_top_eV": -0.11, "rev-vdW-DF2_prefactor_over_the_top_at_300_°C_per_s": "1.0e+12", "log10_rate_constant_per_s": {"rev-vdW-DF2": [12.5, 12.4, 12.4], "r²SCAN+rVV10": [13.0, 13.1, 13.0], "optB88-vdW": [12.9, 12.8, 12.7], "RPBE": [9.3, 9.8, 10.1], "range": [3.7, 3.3, 2.9], "range_without_RPBE": [0.5, 0.7, 0.6]}}}, "in_rev-vdW-DF2": {"apart": {"Hf(NH3)CpCl3*": "Hf to 4 Hf and 1 N; C to 1 Hf (×3); Cl to 1 Hf (×3)", "Hf(NH3)CpCl2*": "Hf to 4 Hf and 1 N; C to 1 Hf; Cl to 1 Hf (×2)", "Cl*": "Cl to 1 Hf"}, "along_the_path": {"before": {"eV_against_the_top_on_the_structures_mesh": -0.64, "parting_Hf1–Cl14_Å": 2.59, "bonded": "Hf to 4 Hf and 1 N; C to 1 Hf (×3); Cl to 1 Hf (×3)"}, "top": {"eV_against_the_top_on_the_structures_mesh": 0.0, "parting_Hf1–Cl14_Å": 3.7, "bonded": "Hf to 4 Hf and 1 N; C to 1 Hf (×2); C to 2 Hf; Cl to 1 Hf (×2); Cl to 2 Hf"}, "after": {"eV_against_the_top_on_the_structures_mesh": -0.26, "parting_Hf1–Cl14_Å": 5.02, "bonded": "Hf to 4 Hf and 1 N; C to 2 Hf (×2); C to 1 Hf; Cl to 1 Hf (×3)"}}, "at_the_top": {"bonds_to_the_slab_Å": {"Hf1–N(s)": [2.15], "Hf1–Hf(s)": [2.98, 3.15, 3.17, 3.37], "C4–Hf(s)": [2.68], "C6–Hf(s)": [2.37], "C8–Hf(s)": [2.68, 2.87], "Cl12–Hf(s)": [2.62], "Cl13–Hf(s)": [2.62], "Cl14–Hf(s)": [2.68, 3.09]}, "own_bonds_Å": {"C2–C4": 1.44, "Hf1–C6": 2.43, "C4–C6": 1.51, "Hf1–H7": 2.14, "C6–H7": 1.17, "C6–C8": 1.51, "C2–C10": 1.41, "C8–C10": 1.44, "Hf1–Cl12": 2.51, "Hf1–Cl13": 2.52, "Hf1–N15": 2.38}, "bader_charge_e": -1.66, "bader_charges_e": {"Hf1": 1.74, "C2": -0.14, "C4": -0.24, "C6": -0.46, "C8": -0.25, "C10": -0.14, "Cl12": -0.72, "Cl13": -0.73, "Cl14": -0.77, "N15": -1.11}, "work_function_eV": {"clean": 2.87, "with_it": 2.83}, "d_band_centre_of_the_bonded_atoms_when_clean_eV": 1.44, "largest_move_of_a_slab_atom_Å": 0.26, "wavenumbers_cm-1": "49i 61 75 83 100 105 108 131 151 165 169 177 181 196 200 204 209 224 256 264 305 328 563 569 579 607 663 682 683 780 787 815 896 898 1001 1023 1045 1089 1129 1192 1213 1310 1348 1381 1584 1607 2160 3041 3041 3079 3096 3200 3396 3461", "structure_Å": "Hf1 0.00 0.00 2.15; C2 3.00 3.69 2.53; H3 3.98 4.10 2.77; C4 2.72 2.30 2.29; H5 3.40 1.49 2.59; C6 1.23 2.09 2.34; H7 0.90 1.55 3.33; C8 0.71 3.50 2.28; H9 -0.33 3.71 2.58; C10 1.79 4.41 2.53; H11 1.68 5.47 2.77; Cl12 2.10 -1.31 2.57; Cl13 -2.16 1.22 2.59; Cl14 -1.16 -3.50 2.40; N15 -0.53 -0.96 4.25; H16 -0.78 -1.94 4.02; H17 -1.34 -0.55 4.72; H18 0.24 -1.00 4.92; Hf(s) -2.13 0.93 -0.01; Hf(s) 1.04 1.79 0.00; Hf(s) -1.36 -2.25 0.04; Hf(s) 1.80 -1.41 -0.02; N(s) -0.15 -0.21 0.02; Hf(s) 4.05 2.49 -0.02; Hf(s) 0.24 4.78 -0.03; Hf(s) -0.57 -5.26 -0.07"}}, "notes": ["Whatever has over nine atoms other than H is in a wider cell than the rest. Each energy is taken against its own cell's clean slab."], "doubts": ["Some of these results are doubtful; see the notes after them."], "notes_on_the_results": {"doubts": ["Hf(NH3)CpCl3* has a ring that lies on the slab, and holds its Hf by only one carbon, so it's well on the way to splitting."]}, "run_times": ["a search for a fragment's poses with the learned potential PET-MAD (138 atoms): 745 s on 16 vCPUs (Intel Xeon).", "a search for a step's saddles with the learned potential PET-MAD, 2 runs (138 atoms): 1,565 to 1,745 s each on 16 vCPUs (Intel Xeon).", "rev-vdW-DF2 search for a saddle and its ends in our DFT code, with the learned potential PET-MAD choosing the steps, 4 runs (138 atoms): 2,759 to 14,776 s each on 16 vCPUs (AMD EPYC, Intel Xeon).", "rev-vdW-DF2 relaxation of a slab in our DFT code (120 atoms): 125 s on 16 vCPUs (AMD EPYC).", "a run of our DFT code that needed more memory, 2 runs (120 to 138 atoms): 221 to 1,107 s each on 16 vCPUs (AMD EPYC, Intel Xeon).", "rev-vdW-DF2 single point on a slab in our DFT code, with a search for lower electronic states, 2 runs (120 to 138 atoms): 516 to 928 s each on 32 vCPUs (AMD EPYC).", "r²SCAN+rVV10 single point on a slab in our DFT code, with a search for lower electronic states, 2 runs (120 to 138 atoms): 852 to 899 s each on 16 vCPUs (Intel Xeon).", "optB88-vdW single point on a slab in our DFT code, with a search for lower electronic states, 2 runs (120 to 138 atoms): 189 to 219 s each on 16 vCPUs (AMD EPYC).", "RPBE single point on a slab in our DFT code, with a search for lower electronic states, 2 runs (120 to 138 atoms): 157 to 162 s each on 16 vCPUs (AMD EPYC).", "rev-vdW-DF2 single point on a slab in our DFT code, with a search for lower electronic states (120 atoms): 70 s on 16 vCPUs (AMD EPYC).", "searches for saddles and their ends with a learned potential, and not DFT (138 atoms): 21 s on one shared H100.", "rev-vdW-DF2 force constants of an adsorbate by finite differences in our DFT code, 3 runs (138 atoms): 1,395 to 4,194 s each on 16 vCPUs (AMD EPYC, Intel Xeon)."]}